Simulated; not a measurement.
{"formula": "Ba2AgSn7", "space_group": "P-4m2", "property": "Mössbauer parameters", "of": {"nucleus": "119Sn"}, "method": {"name": "r²SCAN", "program": "dft", "known_error": "In our tests its isomer shifts missed 27 measured ones by 0.12 mm/s on average, and its splittings were typically a quarter off, and too large for tin(II)."}, "notes": ["The parameters are for atoms at rest. Velocities are for the γ ray of 23.87 keV. The splitting has the sign of eQVzz, for the excited level's tabulated quadrupole moment Q of −132 mb (Stone, IAEA, INDC(NDS)-0833, 2021). A site's number counts its element's sites in the structure's order.", "The isomer shift is against CaSnO₃ or SnO₂, from the density at the nucleus by a straight line that is fitted to the measured shifts of 27 sites. How well it ranks similar crystals hasn't been tested.", "Spin–orbit coupling is left out, which can move the gradients at and beside Sn. In our tests it moved some heavy elements' by next to nothing, and Bi's in Bi₂Se₃ by over half.", "The remaining notes are on the crystal's structure and ground state.", "r²SCAN puts grey tin, the reference for Sn, about 0.1 eV per atom too far below white tin, the metal (against the real difference in Mehl et al., arXiv:2010.07168). So a metal's formation energy can be about 0.1 eV too high for each Sn atom, as our fit to measured intermetallics also finds, with a wide scatter. That changes its energy above the hull only where elemental Sn is a competing phase."], "caution": "The crystal's structure or ground state is in some doubt; see the notes after the results.", "structure": {"cell": {"a": 5.43, "c": 10.64}, "sites": [["Ba", "2g", 0, 0.5, 0.2407], ["Ag", "1a", 0, 0, 0], ["Sn", "1b", 0.5, 0.5, 0], ["Sn", "1c", 0.5, 0.5, 0.5], ["Sn", "1d", 0, 0, 0.5], ["Sn", "2g", 0, 0.5, 0.6142], ["Sn", "2g", 0, 0.5, 0.8849]], "relaxed_in": "r²SCAN", "starting_structure": "a calculated one from the Alexandria database"}, "values": {"sites": {"Sn1": {"isomer_shift_mm_per_s": 2.52, "quadrupole_splitting_mm_per_s": 1.62, "Vzz_1e21_V_per_m2": -19.5, "asymmetry": 0, "Vzz_axis": "along c"}, "Sn2": {"isomer_shift_mm_per_s": 2.47, "quadrupole_splitting_mm_per_s": 1.31, "Vzz_1e21_V_per_m2": -15.8, "asymmetry": 0, "Vzz_axis": "along c"}, "Sn3": {"isomer_shift_mm_per_s": 2.46, "quadrupole_splitting_mm_per_s": 1.34, "Vzz_1e21_V_per_m2": -16.2, "asymmetry": 0, "Vzz_axis": "along c"}, "Sn4": {"isomer_shift_mm_per_s": 2.13, "quadrupole_splitting_mm_per_s": 0.44, "Vzz_1e21_V_per_m2": -5.3, "asymmetry": 0.04, "Vzz_axis": "along c (towards a neighbouring Sn)"}, "Sn5": {"isomer_shift_mm_per_s": 2.16, "quadrupole_splitting_mm_per_s": 1.12, "Vzz_1e21_V_per_m2": -13.1, "asymmetry": 0.46, "Vzz_axis": "at right angles to c"}}, "mean_isomer_shift_mm_per_s": 2.29}, "ground_state": {"method": "r²SCAN", "program": "dft", "energy_above_hull_meV_per_atom": 101, "magnetic_order": "none"}, "notes_on_the_results": {"notes": ["By Löwdin's projections, Sn1's valence shell holds 1.50 s and 2.60 p electrons, of which the p orbital along the axis of Vzz holds 1.04 electrons, and the two across it 0.78 each on average; Sn2's valence shell holds 1.51 s and 2.60 p electrons, of which the p orbital along the axis of Vzz holds 1.05 electrons, and the two across it 0.78 each on average; Sn3's valence shell holds 1.51 s and 2.63 p electrons, of which the p orbital along the axis of Vzz holds 1.05 electrons, and the two across it 0.79 each on average. These counts move charge from anions to cations, so they compare only between sites with like neighbours, and to about 0.03 electron. In our tests such counts followed large changes of a gradient, but not always those of about 10%. In a few test crystals an s electron was worth about +3.6 mm/s of shift, and a p electron −0.4.", "The remaining notes are on the crystal's structure and ground state.", "The crystal's relaxation moved far from the starting structure."]}, "run_times": {"this_property": ["r²SCAN single point with electric field gradients, 2 runs (10 atoms): 12 s (576 k-points) and 18 s (1,280 k-points) on 16 vCPUs (AMD EPYC).", "r²SCAN single point (10 atoms, 294 k-points): 75 s on 4 vCPUs (Intel Xeon).", "Together these used 13 vCPU-minutes."]}}